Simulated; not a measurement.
{"formula": "Hf4CoNiP2", "space_group": "Pm", "property": "Bader charges", "method": {"name": "r²SCAN, with Bader's analysis of the density", "program": "our DFT code", "known_error": "In our tests on over 100 crystals, our DFT code's and VASP's mean charges of an element differed by 0.01 e in the median, and by about 0.3 e at most, in perchlorates, where our DFT code's match a calculation with all the electrons."}, "notes": ["Sites are numbered by element in the order of the structure's list, and are given only where an element's atoms differ by 0.05 e or more.", "A Bader charge is not an oxidation state: in a salt it's usually smaller, and in an alloy it also counts how the atoms share the space.", "Our own script averages the atoms' charges, and gives any maximum of the density on a bond between two like atoms of a non-metal or metalloid to those atoms.", "Electrons between the atoms, as in an electride, count as an atom's unless the density has a maximum there.", "The values leave out spin–orbit coupling.", "The remaining notes are on the crystal's structure and ground state.", "r²SCAN puts the magnetic metals Cr, Fe and Co too low in energy beside many of their compounds, so one that has been made can seem unstable, most of all where that element is among its competing phases."], "caution": "The crystal's structure or ground state is in some doubt; see the notes after the results.", "values": {"mean_charges_e": {"Hf": 1.54, "Co": -1.43, "Ni": -1.38, "P": -1.67}, "charges_of_unlike_sites_e": {"P1": -1.63, "P2": -1.71}, "mean_basin_volumes_Å3": {"Hf": 14.1, "Co": 16.9, "Ni": 16.9, "P": 19.3}}, "structure": {"cell": {"a": 5.156, "b": 3.575, "c": 7.394, "beta": 109.28}, "sites": [["Hf", "1a", 0, 0, 0], ["Hf", "1a", 0.4876, 0, 0.4969], ["Hf", "1b", 0.0687, 0.5, 0.6513], ["Hf", "1b", 0.5526, 0.5, 0.1363], ["Co", "1a", 0.4172, 0, 0.8663], ["Ni", "1b", 0.1333, 0.5, 0.2827], ["P", "1a", 0.9171, 0, 0.3621], ["P", "1b", 0.6375, 0.5, 0.782]], "relaxed_in": "r²SCAN", "starting_structure": "a calculated one from the Open Quantum Materials Database"}, "ground_state": {"method": "r²SCAN", "program": "our DFT code", "energy_above_hull_meV_per_atom": 8, "magnetic_order": "antiferromagnetic"}, "notes_on_the_results": {"notes": ["The remaining notes are on the crystal's structure and ground state.", "DFT often gives a metal weak moments that the real one lacks, so this one's may not be real."]}, "run_times": {"this_property": ["Our DFT code, r²SCAN single point with Bader charges (16 atoms, 384 k-points, spin-polarised): 2.8 min on 16 vCPUs (AMD EPYC)."]}}